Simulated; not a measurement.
{"formula": "K5Y2Si4O13F", "space_group": "P2_1/m", "property": "point defect", "of": {"defect": "P on Si's site", "site": ["Si", "2e", 0.2129, 0.25, 0.0766]}, "method": {"name": "HSE06 supercell at one k-point, with the atoms held where r²SCAN left them after a search in PBEsol, and corrected for its size", "program": "VASP 6.6.1, with our DFT code for the band gap and the permittivities, and pydefect 0.10.1 for the correction"}, "notes": ["Only the nearest neighbours are listed, so longer bonds may be left out.", "The remaining notes are on the crystal's structure and ground state.", "The gap in r²SCAN is typically 20 to 30% too narrow, by our tests."], "caution": "Some of these results are doubtful; see the notes after them.", "values": {"host_band_gap_eV": 6.17, "stable_charges": [1, -1], "transition_levels": [{"charges": "+1/-1", "above_valence_band_eV": 4.77, "below_conduction_band_eV": 1.41}]}, "structure": {"cell": {"a": 7.145, "b": 5.779, "c": 17.972, "beta": 92.45}, "sites": [["K", "2e", 0.0246, 0.25, 0.2502], ["K", "2e", 0.2932, 0.25, 0.6838], ["K", "2e", 0.2984, 0.25, 0.4949], ["K", "2e", 0.6284, 0.25, 0.8049], ["K", "2e", 0.7687, 0.25, 0.0107], ["Y", "2e", 0.0944, 0.25, 0.8691], ["Y", "2e", 0.8303, 0.25, 0.6099], ["Si", "2e", 0.2129, 0.25, 0.0766], ["Si", "2e", 0.4615, 0.25, 0.3261], ["Si", "2e", 0.5836, 0.25, 0.168], ["Si", "2e", 0.8362, 0.25, 0.4166], ["O", "2e", 0.1806, 0.25, 0.9865], ["O", "2e", 0.431, 0.25, 0.2343], ["O", "2e", 0.446, 0.25, 0.0917], ["O", "2e", 0.6891, 0.25, 0.3413], ["O", "2e", 0.7195, 0.25, 0.4921], ["O", "4f", 0.0441, 0.5161, 0.5929], ["O", "4f", 0.1268, 0.0179, 0.1126], ["O", "4f", 0.2931, 0.5173, 0.8283], ["O", "4f", 0.3739, 0.0146, 0.3558], ["F", "2e", 0.9592, 0.25, 0.742]], "relaxed_in": "r²SCAN", "starting_structure": "a calculated one from the Materials Project"}, "ground_state": {"method": "r²SCAN", "program": "our DFT code", "energy_above_hull_meV_per_atom": 0, "magnetic_order": "none"}, "notes_on_the_results": {"notes": ["Charges from +1 to −1 were calculated, in a supercell of 100 atoms whose images lie 9.2 Å apart. There, at one mean-value k-point, away from Γ, VASP relaxed 14 defect structures with PBEsol, and then, with r²SCAN, the best at each charge that the defect held. A relaxation stops, often at its first step in the second functional, once it is predicted to gain under 4 meV more in the first or 8 meV in the second, and that gain is counted. One that runs out of steps may have up to 50 meV left. The size correction (after Kumagai and Oba) uses a static permittivity of 8.1 to 11.4 by axis. Of three sites it is on the one that is lowest at a charge of +1, by 0.32 and 0.44 eV in PBEsol. Its other charges were started only there, and on another site its levels may differ. Of the four sites that Si has, only three were calculated.", "VASP then ran HSE06 on four of the defect's structures and on the perfect cell, with the atoms held. Those are the states that were stable in r²SCAN or might become so, and the hybrid hasn't tested any other charge. The valence-band top is the perfect cell's highest level, moved by r²SCAN's step from its k-point to the true top, and the gap of 6.2 eV is HSE06's by our DFT code.", "As the Fermi level rises through the gap, the defect's charge goes from +1 to −1. (+1/−1) lies 4.77 eV above the valence-band top and 1.41 eV below the conduction-band bottom. It takes more than one electron at once (negative U), and there the charge 0 lies 1.32 eV higher by a hydrogen-like estimate.", "Counting from the valence-band top, the study from r²SCAN's energies, in the same gap, has (+1/−1) at 4.69 eV.", "At a charge of +1, it has 4 O at 1.52 to 1.60 Å, where Si had 4 O at 1.62 to 1.68 Å. At a charge of −1, it has 3 O at 1.61 Å, where Si had 4 O at 1.62 to 1.68 Å (of which 1 O is now 3.43 Å away), and lies 1.3 Å off the site, and 3 K atoms have moved 1.2 to 1.3 Å off their sites.", "HSE06 often makes so wide a gap too narrow, by a few tenths of an eV or, in the widest, by over 2 eV, so levels may lie further from one edge or both than is given, and one just inside the true gap may be missed."], "on_the_method": {"known_error": "Twenty donors' levels were 0.13 eV from measured ones on average, but the eight deeper than 0.1 eV were 0.3 off and the worst 1.2."}}, "run_times": {"this_property": ["Our DFT code, r²SCAN single point (50 atoms, 12 k-points): 25 s on 4 vCPUs (AMD EPYC).", "Our DFT code, HSE06 single point (50 atoms, 8 k-points): 61 s on 32 vCPUs (AMD EPYC).", "Our DFT code, r²SCAN single point with band energies (50 atoms, 24 k-points, bands at 4 k-points): 12 s on 16 vCPUs (AMD EPYC).", "Our DFT code, r²SCAN DFPT Γ-point phonons, permittivity and Born charges with their ground state (50 atoms, 12 k-points, further k-points of its own for the field's response): 2.6 min on 16 vCPUs (AMD EPYC).", "pydefect, finite-size charge corrections, 21 runs: 1 to 4 s each on 4 vCPUs, summing to 46 s.", "Its runs, timed or not, include those on the perfect crystal, and the semilocal search for the defect's structures."]}}